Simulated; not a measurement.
{"formula": "NiFe2O4", "space_group": "Imma", "property": "the band gap in LAK, TASK, mTASK or HLE17, semilocal stand-ins for a hybrid", "method": {"name": "a meta-GGA made for gaps, starting from the crystal as relaxed in r²SCAN+U (U = 2.4 eV on Ni and 2.5 eV on Fe)", "program": "VASP 6.6.1", "settings": {"functional": "HLE17"}, "run_in": "HLE17", "in_general": "Each meta-GGA is self-consistent on the ground state's structure and magnetic order, without spin–orbit coupling. Against measured gaps, our mean signed errors for s–p semiconductors and for insulators over 4.5 eV were: TASK +0.1 and −0.5 eV, mTASK +0.4 and +0.5, LAK −0.2 and −2.4, HLE17 −0.3 and −1.7, and r²SCAN −0.6 and −2.5. All were low for oxides with empty d shells, and TASK averaged −0.7 in oxides and fluorides. VASP gives the levels, and our own scripts find the band edges. Any check in GPAW calls Libxc through a wrapper of our own for LAK and HLE17, and makes some of its PAW files afresh.", "caveats": ["HLE17's authors scaled its exchange and correlation empirically, partly to match semiconductors' measured band gaps, and this crystal may have been among those used.", "The real crystal is a cubic inverse spinel, with Ni and Fe mixed on the octahedral sites. This is an ordered model of it, in Imma, whose a and b axes lie at 45° to the cube's."]}, "structure": {"cell": {"a": 5.931, "b": 5.904, "c": 8.333}, "sites": [["Ni", "4a", 0, 0, 0], ["Fe", "4c", 0.25, 0.25, 0.25], ["Fe", "4e", 0, 0.25, 0.6211], ["O", "8h", 0, 0.0145, 0.2481], ["O", "8i", 0.2411, 0.25, 0.0095]], "relaxed_in": "r²SCAN+U (U = 2.4 eV on Ni and 2.5 eV on Fe)", "starting_structure": "a calculated one from the Materials Project"}, "values": {"band_gap_in_HLE17_in_eV": 0.97, "excess_of_the_least_direct_gap_over_the_band_gap_in_HLE17_in_eV": 0.22}, "notes_on_the_results": {"notes": ["Band gap in HLE17, by VASP, on the structure and in the magnetic order that r²SCAN+U gave: 0.97 eV, from the top of the valence bands at Γ in the majority spin to the bottom of the conduction bands at Γ in the other. The least direct gap within one spin is 1.19 eV, at the zone-boundary point k = (0, 0, 1). Here k is in the reciprocal axes of the conventional cell.", "Band gap in r²SCAN+U itself, by our DFT code in the ground state: 1.70 eV, from the top of the valence bands at Γ in the majority spin to the bottom of the conduction bands at Γ in the other.", "Moments within atomic spheres in HLE17: Ni 1.56 μB (r²SCAN+U has 1.64), Fe 3.65 to 3.88 μB (r²SCAN+U has 3.73 to 3.96)."]}, "run_times": {"this_calculation": ["VASP, HLE17 ground state and band-edge search, including its r²SCAN start (14 atoms, 4×4×4 k-mesh, spin-polarised): 28 min on 16 vCPUs (AMD EPYC)."]}}